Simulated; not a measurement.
{"formula": "RhAl8", "space_group": "I4/mmm", "property": "plasma frequency and Fermi velocity", "method": {"name": "r²SCAN", "program": "The DFT code and BoltzTraP2 26.3.1", "known_error": "In our tests on 28 metals, its plasma frequencies missed the measured ones by 13% in the median and were mostly too high, most of all in the magnets Fe and FeSn, at 1.7 and 2.6 times the measured."}, "notes": ["BoltzTraP2 interpolated the bands from 2418 irreducible k-points. The sums over the Fermi surface are at 300 K, without spin–orbit coupling. The plasma frequency is Drude's, unscreened. All electrons are taken to have one mean free path λ, which isn't calculated. Correlations that make electrons heavier are left out."], "structure": {"cell": {"a": 8.376, "c": 3.919}, "sites": [["Rh", "2a", 0, 0, 0], ["Al", "8h", 0.3393, 0.3393, 0], ["Al", "8i", 0.3263, 0, 0]], "relaxed_in": "r²SCAN", "starting_structure": "a calculated one from the Alexandria database"}, "values": {"plasma_frequency_eV": 7.24, "rms_fermi_velocity_1e5_m_per_s": 7.85, "resistivity_times_mean_free_path_1e-16_ohm_m2": 8.16, "lowest_plasma_frequency_eV": 6.6, "highest_plasma_frequency_eV": 8.37, "resistivity_times_mean_free_path_along_best_axis_1e-16_ohm_m2": 6.39, "resistivity_times_mean_free_path_along_worst_axis_1e-16_ohm_m2": 9.47}, "ground_state": {"method": "r²SCAN", "program": "dft", "energy_above_hull_meV_per_atom": 89, "magnetic_order": "none"}, "notes_on_the_results": {"notes": ["The plasma frequency is 6.60 eV in the ab plane and 8.37 along c, with a root mean square of 7.24. On their own k-mesh, these sums have 0.50 states per eV and atom at the Fermi level.", "The resistivity times λ is 9.47 × 10⁻¹⁶ Ω m² in the ab plane and 6.39 along c, with a harmonic mean of 8.16."]}, "run_times": {"this_property": ["r²SCAN single point with band energies (9 atoms, 320 k-points, bands at 78 k-points): 10 s on 4 vCPUs (Intel Xeon).", "r²SCAN single point with band energies, 9 runs (9 atoms, 320 k-points): from 6 s (bands at 320 k-points) to 36 s (bands at 997 k-points) on 16 vCPUs (Intel Xeon), summing to 2.1 min.", "BoltzTraP2, band interpolation and Boltzmann transport, 5 runs (9 atoms, 6 bands): from 12 s (78 irreducible k-points) to 66 s (2,418 irreducible k-points) on 4 vCPUs (AMD EPYC), summing to 2.1 min.", "Together these used 43 vCPU-minutes."]}}